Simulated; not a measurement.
{"film": "amorphous In–Ga–Zn oxide (In:Ga:Zn = 3:1:1)", "defect": "an oxygen vacancy", "method": "Plane-wave PAW DFT in VASP 6.6.1, with the potentials In_d, Ga_d_GW, Zn, O and H, at 450 eV, in a periodic amorphous cell of about 72 metal atoms, made self-consistent at the one k-point (¼, ¼, ¼). Each run begins with a rough one in PBEsol, which in a charged cell gives a BRMIX warning, as it starts from neutral atoms. Every run is a single point at a structure that r²SCAN relaxed in our DFT code, in a cell that a learned potential had quenched. A defect's structure is a minimum from a search about one site. It needn't be the lowest there, nor its charge the stable one. The cell has one defect for about 100 O, and a uniform background cancels any charge. Its O are matched to the perfect film's by the least movement, which also names any vacant site, and a distance from the defect is from the nearest of that site and its H. r²SCAN and LAK are meta-GGAs, and HSE06 is a screened hybrid. A shift is a core electron's binding energy, as XPS sees it, less its element's mean in the perfect cell. An initial-state shift has no hole, and is that of the depth of r²SCAN's 1s level, for the metals too. A shift with the hole comes from the cost in total energy of taking an electron from one atom's O 1s, In 3d, Ga 2p or Zn 2p shell and out of the cell, while the valence electrons relax, without spin, and the atoms and the other core electrons are held. That cost less the 1s level's depth is set against its mean over eight O, or two atoms of that metal, drawn at random from the perfect cell, and the difference is added to the initial-state shift. A defect's cell is aligned with the perfect one on the levels of the half of the atoms that lie furthest from the defect. The atoms described are any hydroxyl's O, the nearest metal to any H on metal and, where electrons are trapped, the nearby metal or pair of metals whose spheres gain most s electrons in r²SCAN. Beside an H, those must also match the metals that hold the electrons in our DFT code. If that leaves no O or no metal, the most changed one is added, which is that within 4 Å whose 1s level the defect moves most, up or down. In, Ga and Zn count as bonded to O within 2.65, 2.35 and 2.5 Å, and to H within 2.45, 2.2 and 2.25, and H to O within 1.3.", "film's_making": "The film is modelled by 8 cubic, periodic and stoichiometric cells of 168 atoms, with no surface and no hydrogen of their own. A learned potential cooled each from a melt, at 10 K/ps from 1,900 to 700 K, at no pressure. r²SCAN relaxed the cells to zero pressure, though a cube keeps a shear stress of about 1 GPa, and aged them: it put a vacancy (neutral, and +2) or a proton at each O, or a hydride beside each metal atom, relaxed, undid that and relaxed again, and kept any form that was over 0.04 eV lower with no O–O or metal–metal bond. A wider search can still find lower ones. A sputtered or ALD film isn't made so, and its structure may differ.", "known_errors": "An initial-state shift can have the wrong sign beside a defect: in our first 450 or so defects, r²SCAN's hole added 0.4 to 1.0 eV at a hydroxyl, and took 0.3 to 1.0 eV from a metal with trapped electrons, 0.2 ± 0.1 from a hydride's metal and 0.1 ± 0.2 from an O beside a vacancy. Beside a charged defect that was alone, with no free carriers, the shifts would be roughly 0.2 eV higher for each positive charge and lower for each negative one, which can be 100% of them, and that isn't added. The few drawn atoms leave the zero of the shifts with a hole unsure by about 0.04 eV, or 8% of a shift of 0.5 eV. In five defects' cells, a cutoff of 600 eV or four k-points moved r²SCAN's shifts by at most 0.01 eV, or 2% of their mean size. Between gases, such shifts were within about 5% of those of PySCF with all electrons, though each metal had only two or three gases. No larger cell was tried, and no second code has repeated a film.", "lab_check": "Against hydroxyls' measured O 1s shifts in eight crystalline hydroxides and oxyhydroxides, r²SCAN's were 14% (0.16 eV) off on average, mostly too small, which passes our bar of 25%. LAK's and HSE06's were 12% off. In amorphous InGaZnO₄, ZnGa₂O₄ and ZnAl₂O₄, seven separations of O 1s from a metal's line, less the same in that metal's own oxide, were 92% (0.23 eV) off in r²SCAN, which misses that bar, though the sources themselves scatter by 0.1 to 0.3 eV. The shifts of metal–metal bonds in GaSe and InSe had the right sign and were 33% too small, but are too few for a test. No shift at a vacancy or a hydride was checked.", "series": "XPS shifts: oxygen vacancies in amorphous In–Ga–Zn oxide (In:Ga:Zn = 3:1:1)", "cell": {"name": "cell 3, site 154", "atoms_with_no_defect": "In42 Ga14 Zn14 O98", "side_Å": 13.0, "film's_density_g/cm³": 6.27}, "charge": "+2", "metals_about_the_vacant_site_in_the_perfect_film": "In4", "atoms_within_4_Å_of_the_defect_or_described_below,_by_their_numbers_in_this_cell,_xyz_in_Å": "the vacant site: 0.00 0.00 0.00; In 28: 0.67 0.06 2.19; In 31: 0.98 -2.08 -0.58; O 120: 1.81 1.38 0.89; In 24: 1.66 1.42 -1.19; O 160: -0.15 1.09 -2.23; In 34: -2.08 0.20 -1.48; O 163: -0.89 -1.52 -1.87; O 75: 1.82 -0.78 -1.97; O 119: 1.44 -1.84 1.55; O 95: -2.91 0.88 0.31; O 106: -1.19 -1.45 2.69; O 108: -0.52 1.67 2.82; O 93: -0.45 -3.39 0.03; O 147: -0.63 3.39 0.10; In 26: 0.27 -0.67 -3.51; O 126: -3.13 -2.17 -0.08", "atoms": [{"line": "O 1s of atom 120", "is": "the most changed O within 4 Å", "neighbours_(and_how_many_O_each_metal_has)": "In at 2.09 Å (5 O), In at 2.17 Å (5 O), In at 2.19 Å (5 O)", "from_the_defect_Å": 2.44, "in_the_perfect_film": "In at 2.08 Å (5 O), In at 2.11 Å (6 O), In at 2.16 Å (5 O)", "moved_from_there_Å": 0.31, "initial-state_shift_in_r²SCAN_eV": 0.41, "of_which_the_change_from_the_perfect_film_eV": 0.8, "shift_with_the_hole_eV": {"r²SCAN": 0.21, "LAK": 0.26, "HSE06": 0.25}}, {"line": "In 3d of atom 28", "is": "the most changed metal within 4 Å", "neighbours": "O at 2.10, 2.13, 2.15, 2.17 and 2.44 Å; nearest metal Zn at 2.90 Å", "from_the_defect_Å": 2.28, "in_the_perfect_film": "O at 2.09, 2.13, 2.16, 2.20 and 2.25 Å; nearest metal Zn at 2.94 Å", "moved_from_there_Å": 0.29, "initial-state_shift_in_r²SCAN_eV": 0.91, "of_which_the_change_from_the_perfect_film_eV": 0.79, "shift_with_the_hole_eV": {"r²SCAN": 0.79, "LAK": 0.8, "HSE06": 0.88}}], "other_atoms_within_4_Å": {"columns": "the atom (and its neighbours), its distance from the defect in Å, its initial-state shift in r²SCAN, and the change in that from the perfect film, in eV", "rows": ["In 31 (5 O, was 6 O) 2.37 0.84 0.73", "In 24 (5 O, was 6 O) 2.49 0.35 0.32", "O 160 (In4) 2.49 0.21 0.53", "In 34 (5 O, was 6 O) 2.56 0.70 0.24", "O 163 (In4) 2.57 0.42 0.55", "O 75 (In3Zn) 2.79 0.57 0.63", "O 119 (In3Zn) 2.81 1.04 0.67", "O 95 (In3) 3.05 0.15 0.27", "O 106 (In2Zn2, was InZn2) 3.28 0.54 0.58", "O 108 (In2Zn2) 3.32 0.20 0.20", "O 93 (In4) 3.42 0.33 0.30", "O 147 (In3) 3.45 -0.17 0.06", "In 26 (6 O) 3.58 0.33 0.42", "O 126 (In3) 3.81 0.02 0.10"]}, "initial-state_shifts_in_r²SCAN_of_the_cell's_97_O": {"mean_change_from_the_perfect_film_of_the_11_within_4_Å_eV": 0.42, "greatest_eV": {"here": 1.04, "at_the_same_sites_in_the_perfect_film": 0.94}, "number_over_+0.8_eV": {"here": 3, "at_the_same_sites_in_the_perfect_film": 3}}, "rough_addition_to_the_shifts_beside_the_defect_if_it_were_alone,_with_no_background_or_free_carriers,_as_a_point_charge_in_the_film's_calculated_static_permittivity_eV": 0.37, "mean_seconds_for_one_hole_on_16_vCPUs,_with_the_last_two_starting_from_r²SCAN's_orbitals": {"the start in PBEsol": 278, "r²SCAN": 406, "LAK": 610, "HSE06": 2785}, "run_times": ["r²SCAN ground state, with core levels and field gradients, in VASP, 2 runs (167 to 168 atoms): 447 to 531 s each on 16 vCPUs (AMD EPYC, Intel Xeon).", "single points with a core hole in r²SCAN, then LAK, then HSE06, in VASP, 2 runs (167 atoms): 4,069 to 4,091 s each on 16 vCPUs (AMD EPYC).", "LAK ground state, with core levels and field gradients, in VASP (167 atoms): 504 s on 16 vCPUs (Intel Xeon).", "HSE06 ground state, with core levels and field gradients, in VASP (167 atoms): 3,873 s on 16 vCPUs (AMD EPYC)."]}